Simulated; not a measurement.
{"formula": "InAl3Sb4", "space_group": "P-43m", "property": "point defect", "of": {"defect": "interstitial H"}, "method": {"name": "HSE06 supercell at one k-point, with the atoms held where r²SCAN+rVV10 left them after a search in PBEsol, and corrected for its size", "program": "VASP 6.6.1, with our DFT code for the band gap and the permittivities, and pydefect 0.10.1 for the correction", "known_error": "Hydrogen's levels were 0.09 eV from measured ones on average in eight semiconductors."}, "notes": ["Charges from +1 to −1 were calculated, in a supercell of 48 atoms whose images lie 10.8 Å apart. There, at one mean-value k-point, away from Γ, VASP relaxed ten defect structures with PBEsol, and then, with r²SCAN+rVV10, the best at each charge that the defect held. A relaxation stops, often at its first step in the second functional, once it is predicted to gain under 4 meV more in the first or 8 meV in the second, and that gain is counted. One that runs out of steps may have up to 50 meV left. The size correction (after Kumagai and Oba) uses a static permittivity of 12.5.", "Only its likeliest places were calculated, so a lower one may have been missed. Only the nearest neighbours are listed, so longer bonds may be left out.", "The remaining notes are on the crystal's structure and ground state.", "Without spin–orbit coupling, a narrow gap in r²SCAN+rVV10 of a compound of Sb, Te, Hg or Tl can be too wide as well as too narrow.", "With spin–orbit coupling a gap in r²SCAN+rVV10 is usually too narrow, so it needn't be nearer the real one than the gap without."], "values": {"host_band_gap_eV": 1.51, "stable_charges": [1, -1], "transition_levels": [{"charges": "+1/-1", "above_valence_band_eV": 0.7, "below_conduction_band_eV": 0.81}]}, "structure": {"cell": {"a": 6.245}, "sites": [["In", "1a", 0, 0, 0], ["Al", "3c", 0, 0.5, 0.5], ["Sb", "4e", 0.2582, 0.2582, 0.2582]], "relaxed_in": "r²SCAN+rVV10", "starting_structure": "an ordered model of a disordered alloy, made by putting other elements into a structure from the Materials Project or the Crystallography Open Database and relaxing it with the learned potential PET-OMat"}, "ground_state": {"method": "r²SCAN+rVV10", "program": "our DFT code", "energy_above_hull_meV_per_atom": 6, "magnetic_order": "none"}, "notes_on_the_results": {"notes": ["VASP then ran HSE06 on four of the defect's structures and on the perfect cell, with the atoms held. Those are the states that were stable in r²SCAN or might become so, and the hybrid hasn't tested any other charge. The valence-band top is the perfect cell's highest level, moved by r²SCAN's step from its k-point to the true top, and the gap of 1.5 eV is HSE06's by our DFT code. These values leave out spin–orbit coupling, which narrows the ground state's gap by 0.21 eV.", "As the Fermi level rises through the gap, the defect's charge goes from +1 to −1. (+1/−1) lies 0.70 eV above the valence-band top and 0.81 eV below the conduction-band bottom. It takes more than one electron at once (negative U), and there the charge 0 lies 0.42 eV higher.", "Counting from the valence-band top, the study from r²SCAN+rVV10's energies, in the same gap, has (+1/−1) at 0.54 eV.", "At a charge of +1, it has 1 Sb at 1.76 Å and 1 Al at 1.78 Å. At a charge of −1, it has 2 Al at 1.80 to 1.84 Å."]}, "run_times": {"this_property": ["Our DFT code, r²SCAN single point, 2 runs (8 atoms): 6 s (54 k-points) and 9 s (256 k-points) on 4 vCPUs (AMD EPYC).", "Our DFT code, r²SCAN single point with band energies, 3 runs (8 atoms): from 7 s (54 k-points, bands at 19 k-points) to 7 s (5×5×5 k-mesh, bands at 4 k-points) on 4 vCPUs (AMD EPYC), summing to 21 s.", "Our DFT code, HSE06 single point (8 atoms, 54 k-points): 21 s on 16 vCPUs (AMD EPYC).", "Our DFT code, r²SCAN DFPT Γ-point phonons, permittivity and Born charges with their ground state (8 atoms, 5×5×5 k-mesh, 7×7×7 k-mesh for the density and further k-points of its own for the field's response): 38 s on 16 vCPUs (AMD EPYC).", "pydefect, finite-size charge corrections, 15 runs: 2 to 3 s each on 4 vCPUs (AMD EPYC), summing to 34 s.", "Its runs, timed or not, include those on the perfect crystal, and the semilocal search for the defect's structures."]}}